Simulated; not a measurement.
{"formula": "Zn2FeWO6", "space_group": "P2_1/c", "property": "relaxed structure and formation energy", "method": {"name": "r²SCAN+U (U = 2.5 eV on Fe and 3 eV on W)", "program": "dft", "known_error": "On oxides and halides with a U in our tests, it missed measured formation enthalpies by 0.03 eV per atom and volumes by 1% on average. Its competing phases and elements may have used any of our builds. Put on one zero, their energies agreed within 0.13 meV per atom in nine of ten, but about one magnetic run in fifty ended in another state."}, "notes": ["A learned potential took the relaxation's first steps, and DFT finished it. No distortion of lower symmetry was looked for, except any that an order of spins or orbitals brings, so the crystal may be unstable against one.", "The values with spin–orbit coupling rest on a further run, with no atom moved and the spins started along c. All the others leave it out.", "The hull is built from a list of measured and predicted phases of these elements, in the same method. Most of those were relaxed by a learned potential and then loosely by DFT, which in a few left the potential's cell as it was.", "The energies of the metals with a U, and of O₂, F₂ and Cl₂, each have a shift that is fitted to measured formation enthalpies.", "A label such as O1 counts that element's sites, in the structure's order.", "The formation energy is relative to hcp Zn, Fe's fitted energy, W's fitted energy and O₂'s fitted energy.", "Its gap is called direct or indirect in the zone of the magnetic cell, which is twice as large as the crystal's primitive cell and folds its bands.", "The formation energy isn't corrected for spin–orbit coupling.", "In our tests on oxides, the gap in r²SCAN with a U missed measured ones by 0.5 eV on average, and was about as often too wide as too narrow.", "r²SCAN+U can choose the wrong magnetic order, or give one to a crystal that really has none."], "caution": "Some of these results are doubtful; see the notes after them.", "values": {"formation_energy_eV_per_atom": -1.825, "energy_above_hull_meV_per_atom": 85, "band_gap_eV": 1.73, "gap_is_direct": false, "least_direct_gap_eV": 1.76, "density_g_per_cm3": 7.31, "volume_Å3_per_atom": 10.59, "magnetic_order": "antiferromagnetic", "kind_of_order_is_decided_in_this_method": true, "net_moment_μB_per_formula_unit": 0.0, "band_gap_with_spin_orbit_eV": 1.67, "dimensions_of_bonding": 3, "is_polar": false, "nearest_neighbours_Å": {"W–O": 1.9, "Zn–O": 1.97, "Fe–O": 2.0}, "neighbours": {"Zn": "6 O (4 at 1.97 to 2.03 and 2 at 2.56 to 2.67 Å) [2 more O at 2.92 to 2.94 Å]", "Fe": "6 O (2 at 2.00, 2 at 2.22 and 2 at 2.28 Å) [FeO₆ octahedron, uneven bonds, angles 78 to 102°]", "W": "6 O (2 at 1.90, 2 at 1.92 and 2 at 1.97 Å) [WO₆ octahedron]", "O1": "1 W at 1.97 Å, 2 Zn at 2.02 and 2.03 Å and 1 Fe at 2.28 Å", "O2": "1 W at 1.92 Å, 1 Fe at 2.00 Å and 2 Zn at 2.03 and 2.56 Å", "O3": "1 W at 1.90 Å, 2 Zn at 1.97 and 2.67 Å and 1 Fe at 2.22 Å"}, "shortest_distances_of_other_pairs_Å": {"Zn–Fe": 3.1, "Zn–W": 3.19, "Zn–Zn": 3.56, "Fe–W": 3.67}, "lowest_mixture_of_other_formulas": [{"formula": "FeWO4", "space_group": "P2/c", "share_of_atoms": 0.6, "formation_energy_eV_per_atom": -2.043, "structure_is_from": "the Materials Project"}, {"formula": "ZnO", "space_group": "P6_3mc", "share_of_atoms": 0.4, "formation_energy_eV_per_atom": -1.71, "structure_is_from": "the Materials Project"}], "energy_above_that_mixture_meV_per_atom": 85}, "structure": {"cell": {"a": 5.209, "b": 5.183, "c": 9.288, "beta": 122.33}, "sites": [["Zn", "4e", 0.2231, 0.0236, 0.7385], ["Fe", "2a", 0, 0, 0], ["W", "2d", 0.5, 0, 0.5], ["O", "4e", 0.1573, 0.1028, 0.2737], ["O", "4e", 0.2295, 0.6685, 0.0505], ["O", "4e", 0.4419, 0.1913, 0.0884]], "relaxed_in": "r²SCAN+U (U = 2.5 eV on Fe and 3 eV on W)", "before_relaxation": {"source": "a calculated one from the Alexandria database", "space_group": "P2_1/c", "cell": {"a": 5.305, "b": 5.266, "c": 9.453, "beta": 122.54}, "sites": [["Zn", "4e", 0.2223, 0.0216, 0.7383], ["Fe", "2a", 0, 0, 0], ["W", "2d", 0.5, 0, 0.5], ["O", "4e", 0.1568, 0.1025, 0.2724], ["O", "4e", 0.2297, 0.6679, 0.0503], ["O", "4e", 0.4404, 0.1902, 0.0875]]}}, "notes_on_the_results": {"notes": ["Through its 6 O, Zn shares a face with 1 Fe, edges with 1 Zn and 2 W, and corners with 4 Zn (Zn–O–Zn 109 to 123°), 3 Fe and 2 W. Through its 6 O, Fe shares faces with 2 Zn, and corners with 6 Zn and 6 W. Through its 6 O, W shares edges with 4 Zn, and corners with 4 Zn and 6 Fe.", "Another structure of this formula, one from the Materials Project in space group P1, lies 21 meV per atom below the crystal. That structure has a formation energy of −1.846 eV per atom and 10.9 Å³ per atom, and is listed with 10 atoms in its primitive cell. On its own mesh of k-points, that structure's gap is 1.6 eV in r²SCAN+U (a full calculation may find another magnetic order, and a gap that differs by about 1 eV).", "Occupations of the d shells' natural orbitals, out of 1 for each spin, with U = 2.5 eV on Fe and 3 eV on W: Fe, majority 1.00 × 2, 0.99 × 2, 0.98 and minority 0.97, 0.14, 0.07, 0.04, 0.03; W, 0.40, 0.39, 0.35, 0.33, 0.31 in both spins.", "The electrons with a U may settle in several states, and this is the lowest that a search found in this cell."]}, "run_times": {"relaxation_and_ground_state": ["The learned potential PET-OMat, first guess at the structure, which DFT may not use (20 atoms): 9 s on 4 vCPUs (AMD EPYC).", "r²SCAN+U single point, 8 runs: from 19 s (20 atoms, 48 k-points, light settings) to 75 s (40 atoms, 12 k-points, spin-polarised, light settings) on 4 vCPUs (Intel Xeon), summing to 5.1 min.", "r²SCAN+U single point, 10 runs (spin-polarised): from 10 s (20 atoms, 48 k-points, light settings) to 1.8 min (40 atoms, 96 k-points) on 16 vCPUs, summing to 4.7 min.", "r²SCAN+U search for the lowest filling of the orbitals, 2 runs (spin-polarised, light settings): 87 s (40 atoms, 9 k-points) and 4.5 min (20 atoms, 12 k-points) on 4 vCPUs (Intel Xeon).", "r²SCAN+U relaxation (20 atoms, 48 k-points, spin-polarised, 7 steps): 34 s on 16 vCPUs (Intel Xeon).", "r²SCAN+U single point with band energies, 3 runs (40 atoms, spin-polarised): from 17 s (16 k-points, bands at 13 k-points) to 1.9 min (96 k-points, bands at 36 k-points) on 16 vCPUs, summing to 3.0 min.", "r²SCAN+U+SOC single point with band energies (40 atoms, 16 k-points, bands at 13 k-points): 42 s on 16 vCPUs (AMD EPYC).", "Together these used 3.1 vCPU-hours."]}}